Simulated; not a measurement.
{"formula": "NiGeSe3", "space_group": "C2/m", "property": "electric field gradients and quadrupole couplings", "method": {"name": "r²SCAN+rVV10", "program": "our DFT code", "known_error": "In our tests on 74 crystals, 83 quadrupole couplings of various elements lay typically 10% from the measured ones, and within 25% four times in five, though small ones can be far off."}, "notes": ["The gradients are for atoms at rest. Vzz is the tensor's principal value of largest size. A coupling is the size of eQVzz/h, for the isotope's tabulated quadrupole moment Q (Stone, IAEA, INDC(NDS)-0833, 2021). A site's number counts its element's sites in the structure's order.", "The gradient at Ni is less sure than the known error says. In our repeats of gradients over 0.3 × 10²¹ V/m² that passed our other checks, our DFT code's and VASP's sizes differed by over a quarter at 17 of 48 sites of Ni and 12 of 44 of Ir, against 4% of all others."], "caution": "The crystal's structure or ground state is in some doubt; see the notes after the results.", "values": {"sites": {"Ni": {"Vzz_1e21_V_per_m2": -11.4, "asymmetry": 0.07, "isotope": "61Ni", "quadrupole_coupling_size_MHz": 44.8, "highest_NQR_line_MHz": 22.4}, "Ge": {"Vzz_1e21_V_per_m2": 0.2, "asymmetry": 0.25, "Vzz_axis": "at 55° to its shortest bond (to Se)", "isotope": "73Ge", "quadrupole_coupling_size_MHz": 0.952, "highest_NQR_line_MHz": 0.158}, "Se1": {"Vzz_1e21_V_per_m2": -42.5, "asymmetry": 0.17}, "Se2": {"Vzz_1e21_V_per_m2": 23.3, "asymmetry": 0.15}, "Se3": {"Vzz_1e21_V_per_m2": 24.1, "asymmetry": 0.29}}}, "structure": {"cell": {"a": 14.774, "b": 3.513, "c": 9.271, "beta": 104.78}, "sites": [["Ni", "4i", 0.1194, 0, 0.4676], ["Ge", "4i", 0.4133, 0, 0.2017], ["Se", "4i", 0.1303, 0, 0.9699], ["Se", "4i", 0.3159, 0, 0.3728], ["Se", "4i", 0.4204, 0, 0.7003]], "relaxed_in": "r²SCAN+rVV10", "starting_structure": "a calculated one from the Alexandria database"}, "ground_state": {"method": "r²SCAN+rVV10", "program": "our DFT code", "energy_above_hull_meV_per_atom": 49, "magnetic_order": "none"}, "notes_on_the_results": {"notes": ["By Löwdin's projections, Ge's p orbital along the axis of Vzz holds 0.76 electrons, and the two across it 0.76 each on average. These counts move charge from anions to cations, so they compare only between sites with like neighbours, and to about 0.03 electron. In our tests an imbalance of under 0.2 electron followed the gradient poorly.", "The remaining notes are on the crystal's structure and ground state.", "The crystal's relaxation moved far from the starting structure.", "At its size, the gap in r²SCAN+rVV10 is typically 20 to 40% too narrow, by our tests, and can be under half the real one."]}, "run_times": {"this_property": ["Our DFT code, r²SCAN+rVV10 single point with electric field gradients (10 atoms, 180 k-points): 12 s on 16 vCPUs (AMD EPYC).", "Our DFT code, r²SCAN+rVV10 single point (10 atoms, 180 k-points): 14 s on 16 vCPUs (AMD EPYC).", "Together these used 6.9 vCPU-minutes."]}}